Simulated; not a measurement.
{"material": "amorphous Ti₀.₈Er₀.₂O₁.₆₃N₀.₁₈ on monolayer MoS₂", "family": "amorphous insulators on monolayer channels", "design": {"channel": "MoS2", "host": "Ti", "guest": "Er", "share": 0.2, "nitrogen": 0.1}, "what": "one periodic stack of amorphous Ti₀.₈Er₀.₂O₁.₆₃N₀.₁₈ and monolayer MoS₂, with two interfaces", "formula": "Er8Mo12Ti33H8N8O70S24", "method": "A stack is periodic, with one perfect trigonal prismatic sheet of 12 formula units between the two faces of a film of the insulator. The film was melted and quenched alone by the learned potential PET-MAD, with every mass set to 25 u, and four hydrogens on each face, which extra anions balance (two H₂O in an oxide). Restraints kept it within 21 Å, the anions apart, and each hydrogen on an anion near its face. That potential, with D3's dispersion, laid the sheet on the film and set the stack's height. Then r²SCAN+rVV10 relaxed its atoms for up to about eight steps at Γ, and r²SCAN at one other k-point lined up the sheet and the film's middle by the potentials at their atoms. The insulator's edges are medians over 6 cells of the glass alone, which PET-MAD quenched and r²SCAN relaxed. They are from PBE0 with 1/ε∞ of exact exchange, in one snapshot of PET-MAD's zero-point and 300 K vibrations. The sheet is cut from the 2H crystal, as r²SCAN+rVV10 relaxes that. Its edges are the free sheet's in HSE06, each moved as spin–orbit coupling moves r²SCAN's. The code is our DFT code, but for the crystal, the spin–orbit shifts and the glass's ε∞, which are VASP's.", "check_against_measurements": {"summary": "This method failed its check, against 20 barriers for holes by photoemission on MoS₂ and WS₂ of one or more layers. A change of insulator was 1.31 eV off (root mean square), where 0.5 was allowed and predicting no change gives 1.28. The values were 1.0 eV off, and the worst, one each of TiO₂ and ZnO, 2.5 eV. Three changes of channel on silica were 0.95 eV off, against 0.57. Six conduction edges by internal photoemission were from 0.4 eV too low to 1.4 eV too high. These figures are from before hydrogen was tethered to the anions in the melt. The channel's gap, which the barrier for electrons subtracts, is unchecked, as are the density, the permittivity and the bonds.", "properties": {}}, "known_limit": "Where our DFT code holds a lanthanide's 4f shell in the core, it uses pslibrary's PAW files with an added f projector. That projector was set by agreement with VASP, so a repeat in VASP isn't wholly independent.", "caveats": ["The barriers rest on the dipoles of the film's faces, which the potential and the assumed amount of hydrogen set, and the standard errors leave that out. The potential feels no long-range field, and nothing keeps a film unpolarised. So a stack's barriers are for the film's middle, between faces whose own can differ by 2 eV. An insulator that is grown on a sheet may meet it quite differently, and its screening of the sheet's gap isn't included.", "A stack has a gap if r²SCAN gives it over 0.3 eV at its one k-point. The others are averaged in, and the mean is unsound if they are the majority.", "The learned potential treated Er as Y. DFT has Er with its 4f shell in the core, so the edges leave out any 4f levels.", "By our own rule, a cell is partly crystallised if its cations' strongest Bragg peak is over half a perfect crystal's. Glassy ones have 0.15 to 0.4 of it, and some lie between.", "The hybrid's gaps of these glasses can miss those of real films by about 2 eV either way. Silica's is 9.9 eV against a measured 8.9 (Afanas'ev and Stesmans, 2000).", "The quick quench leaves defects in some films, such as molecules of water, or silicon with under four anions."], "against_photoemission": "This very pair wasn't compared. In the check's TiO₂ on monolayer MoS₂, the barrier for holes is within 0.1 eV of one group's measured value. In the check's TiO₂ on multilayer MoS₂, the barrier for holes is 2.49 eV above one group's measured value. Those two groups' measurements conflict by about 2.5 eV, once the calculated change with thickness is allowed for. Nitrogen moves the valence edge, and this design may miss by another amount.", "this_stack": {"electron_barrier_ev": 0.789, "hole_barrier_ev": 1.189, "r2scan_gap_at_one_k_point_ev": 2.118}, "mean_of_all_stacks": {"electron_barrier_ev": 0.804, "hole_barrier_ev": 1.172, "percent_with_a_gap": 93.75}, "partly_crystallised": false, "strongest_bragg_peak_of_the_cations": 0.233, "closest_pair_across_without_hydrogen": {"atoms": "S–O", "angstrom": 2.96}, "hydrogens_on_no_anion": 0, "oxygens_with_two_or_more_hydrogens": 1, "quench_ps": 14.4, "structure_from_learned_potential": {"lattice_angstrom": [[11.0, 0.0, 0.0], [-5.5, 9.526, 0.0], [0.0, 0.0, 24.759]], "sites_fractional": [["Mo", 0.1646, 0.665, 0.064], ["S", 0.8323, 0.3327, 0.0009], ["S", 0.8322, 0.3331, 0.1265], ["Mo", 0.3318, 0.9988, 0.0642], ["S", 0.9982, 0.665, 0.0011], ["S", 0.9975, 0.6655, 0.1265], ["Mo", 0.1644, 0.1659, 0.0638], ["S", 0.8315, 0.8323, 0.0003], ["S", 0.8298, 0.8332, 0.1256], ["Mo", 0.3312, 0.4994, 0.0638], ["S", 0.9986, 0.1666, 0.0008], ["S", 0.9968, 0.1647, 0.1263], ["Mo", 0.4995, 0.8329, 0.0643], ["S", 0.1648, 0.4992, 0.0011], ["S", 0.1646, 0.4987, 0.1268], ["Mo", 0.4985, 0.3329, 0.0635], ["S", 0.1654, 0.9989, 0.0012], ["S", 0.1635, 0.999, 0.1268], ["Mo", 0.6641, 0.6657, 0.0631], ["S", 0.3312, 0.3328, 0.001], ["S", 0.3316, 0.333, 0.1264], ["Mo", 0.8309, 0.9992, 0.0629], ["S", 0.497, 0.666, 0.0009], ["S", 0.4982, 0.6655, 0.1266], ["Mo", 0.6663, 0.1662, 0.0636], ["S", 0.3334, 0.8328, 0.0024], ["S", 0.3319, 0.8323, 0.127], ["Mo", 0.8317, 0.4987, 0.0637], ["S", 0.4982, 0.1653, 0.0012], ["S", 0.4992, 0.1664, 0.126], ["Mo", 0.9971, 0.8314, 0.0636], ["S", 0.6652, 0.4987, 0.0006], ["S", 0.6656, 0.5006, 0.1262], ["Mo", 0.9981, 0.3326, 0.0638], ["S", 0.6642, 0.9991, 0.0008], ["S", 0.6665, 0.0001, 0.1264], ["O", 0.4951, 0.5489, 0.4642], ["O", 0.6061, 0.1811, 0.6593], ["O", 0.2179, 0.0085, 0.2944], ["Ti", 0.6443, 0.0734, 0.4016], ["O", 0.8743, 0.3594, 0.6848], ["Ti", 0.7258, 0.4547, 0.7981], ["O", 0.202, 0.3534, 0.668], ["Er", 0.0306, 0.0222, 0.2698], ["Ti", 0.9942, 0.7575, 0.4088], ["O", 0.1345, 0.8448, 0.759], ["O", 0.5075, 0.8949, 0.4147], ["Ti", 0.265, 0.1311, 0.508], ["O", 0.9794, 0.3269, 0.5844], ["O", 0.0641, 0.0828, 0.7608], ["O", 0.8523, 0.5221, 0.2665], ["Ti", 0.4563, 0.3851, 0.5772], ["Ti", 0.6625, 0.6802, 0.7322], ["Er", 0.1557, 0.7876, 0.6736], ["Ti", 0.8312, 0.6909, 0.2785], ["Er", 0.3613, 0.6245, 0.6556], ["O", 0.4219, 0.1902, 0.5567], ["O", 0.2873, 0.6249, 0.4224], ["Ti", 0.4857, 0.8866, 0.7443], ["Ti", 0.0077, 0.7727, 0.5445], ["O", 0.4896, 0.9803, 0.5409], ["Ti", 0.7639, 0.8631, 0.3768], ["O", 0.8109, 0.8589, 0.7262], ["O", 0.0241, 0.5853, 0.4042], ["Er", 0.7238, 0.4255, 0.6412], ["O", 0.7999, 0.3011, 0.7897], ["N", 0.9167, 0.091, 0.6602], ["O", 0.6935, 0.1422, 0.4689], ["O", 0.9589, 0.1578, 0.4805], ["N", 0.9307, 0.4155, 0.4892], ["O", 0.2985, 0.0823, 0.8366], ["O", 0.6949, 0.0259, 0.7406], ["O", 0.9881, 0.8006, 0.6176], ["O", 0.5049, 0.7019, 0.7304], ["O", 0.7068, 0.2881, 0.556], ["O", 0.5661, 0.7029, 0.3598], ["O", 0.7326, 0.7871, 0.5502], ["O", 0.9033, 0.5484, 0.5769], ["Ti", 0.7947, 0.4577, 0.509], ["O", 0.6955, 0.5475, 0.3717], ["Ti", 0.196, 0.2835, 0.7369], ["O", 0.6236, 0.3419, 0.7366], ["O", 0.464, 0.33, 0.3584], ["O", 0.9646, 0.7102, 0.3357], ["O", 0.7953, 0.0426, 0.3778], ["Ti", 0.9674, 0.4233, 0.7584], ["O", 0.0835, 0.2395, 0.2546], ["N", 0.4884, 0.0722, 0.7528], ["O", 0.1902, 0.7875, 0.8973], ["N", 0.4162, 0.5304, 0.5866], ["O", 0.137, 0.7232, 0.5277], ["O", 0.3756, 0.8316, 0.6873], ["O", 0.7001, 0.6214, 0.6698], ["O", 0.0769, 0.3293, 0.3991], ["Er", 0.3251, 0.8445, 0.4763], ["Ti", 0.8578, 0.2099, 0.5221], ["Ti", 0.6802, 0.1932, 0.7283], ["N", 0.4537, 0.7373, 0.5074], ["O", 0.835, 0.5332, 0.8659], ["Ti", 0.0299, 0.1304, 0.4163], ["O", 0.3286, 0.2007, 0.7407], ["N", 0.0109, 0.2703, 0.7404], ["O", 0.5767, 0.3224, 0.8409], ["Ti", 0.9447, 0.51, 0.3323], ["N", 0.8695, 0.6718, 0.4832], ["Ti", 0.4513, 0.1944, 0.7955], ["Ti", 0.5243, 0.5239, 0.3304], ["O", 0.1089, 0.152, 0.3454], ["Ti", 0.4811, 0.7043, 0.4297], ["O", 0.6936, 0.7961, 0.4471], ["Ti", 0.1468, 0.9931, 0.7929], ["Ti", 0.0932, 0.479, 0.4381], ["O", 0.0974, 0.5173, 0.8195], ["O", 0.0658, 0.4608, 0.3095], ["Ti", 0.0589, 0.5197, 0.5619], ["Ti", 0.1441, 0.3397, 0.3145], ["O", 0.1783, 0.5733, 0.723], ["Ti", 0.6908, 0.664, 0.4969], ["O", 0.1747, 0.8701, 0.4153], ["Ti", 0.8871, 0.0609, 0.7323], ["O", 0.6385, 0.4943, 0.5509], ["O", 0.1941, 0.1502, 0.4402], ["O", 0.8261, 0.8525, 0.3089], ["O", 0.5751, 0.8158, 0.6235], ["O", 0.5401, 0.1424, 0.3731], ["O", 0.1161, 0.9637, 0.5286], ["Ti", 0.4264, 0.1574, 0.6804], ["Er", 0.8144, 0.851, 0.6321], ["O", 0.2835, 0.0108, 0.6539], ["O", 0.3026, 0.3146, 0.5247], ["Er", 0.0452, 0.6901, 0.8372], ["Ti", 0.5921, 0.8762, 0.5567], ["Ti", 0.6375, 0.3648, 0.3868], ["Ti", 0.2674, 0.5887, 0.7854], ["O", 0.1766, 0.4963, 0.5104], ["N", 0.3067, 0.435, 0.7835], ["O", 0.7612, 0.0473, 0.5591], ["O", 0.1687, 0.6153, 0.619], ["O", 0.9093, 0.5608, 0.7613], ["O", 0.377, 0.7803, 0.8005], ["O", 0.9409, 0.805, 0.23], ["Ti", 0.3593, 0.531, 0.5185], ["Ti", 0.5481, 0.1581, 0.5177], ["O", 0.6269, 0.5767, 0.2698], ["Ti", 0.0029, 0.2851, 0.6591], ["O", 0.9445, 0.9104, 0.4056], ["O", 0.7938, 0.3558, 0.3596], ["O", 0.3338, 0.4512, 0.3143], ["O", 0.4821, 0.3324, 0.6451], ["O", 0.6665, 0.5836, 0.7901], ["O", 0.0127, 0.8856, 0.846], ["O", 0.6383, 0.3522, 0.4612], ["O", 0.6013, 0.3181, 0.2449], ["Er", 0.3111, 0.1051, 0.3748], ["O", 0.384, 0.082, 0.4662], ["H", 0.7682, 0.4343, 0.2543], ["H", 0.5666, 0.2601, 0.213], ["H", 0.2203, 0.9288, 0.2798], ["H", 0.5767, 0.391, 0.2408], ["H", 0.7829, 0.4954, 0.8987], ["H", 0.4014, 0.4503, 0.7966], ["H", 0.0391, 0.9211, 0.8824], ["H", 0.2875, 0.8517, 0.9038]]}, "structure_after_r2scan": {"lattice_angstrom": [[11.0, 0.0, 0.0], [-5.5, 9.526, 0.0], [0.0, 0.0, 24.759]], "sites_fractional": [["Mo", 0.1465, 0.6514, 0.0671], ["S", 0.8137, 0.3185, 0.0038], ["S", 0.8139, 0.3188, 0.1301], ["Mo", 0.313, 0.9847, 0.0674], ["S", 0.9804, 0.6514, 0.0036], ["S", 0.9799, 0.6519, 0.13], ["Mo", 0.1468, 0.1517, 0.0668], ["S", 0.8135, 0.8182, 0.003], ["S", 0.812, 0.8186, 0.1287], ["Mo", 0.3131, 0.4849, 0.0671], ["S", 0.981, 0.1526, 0.0035], ["S", 0.9793, 0.1505, 0.1297], ["Mo", 0.4805, 0.8185, 0.0675], ["S", 0.1468, 0.4853, 0.0038], ["S", 0.1464, 0.4847, 0.1303], ["Mo", 0.48, 0.3185, 0.0668], ["S", 0.1471, 0.9847, 0.0037], ["S", 0.1454, 0.9847, 0.1302], ["Mo", 0.6463, 0.6518, 0.0662], ["S", 0.3135, 0.3187, 0.0038], ["S", 0.3133, 0.3182, 0.1302], ["Mo", 0.8133, 0.9853, 0.0659], ["S", 0.479, 0.6519, 0.0038], ["S", 0.4806, 0.6512, 0.1301], ["Mo", 0.647, 0.1519, 0.067], ["S", 0.3144, 0.8184, 0.005], ["S", 0.3131, 0.8179, 0.1305], ["Mo", 0.8139, 0.4854, 0.0669], ["S", 0.4795, 0.1511, 0.004], ["S", 0.4801, 0.1517, 0.1299], ["Mo", 0.9796, 0.818, 0.0667], ["S", 0.647, 0.4846, 0.0034], ["S", 0.6471, 0.4864, 0.1295], ["Mo", 0.9803, 0.3185, 0.067], ["S", 0.6456, 0.985, 0.0036], ["S", 0.6481, 0.9856, 0.13], ["O", 0.5001, 0.5572, 0.4625], ["O", 0.6132, 0.1832, 0.657], ["O", 0.2265, 0.0193, 0.2965], ["Ti", 0.649, 0.0815, 0.4012], ["O", 0.8828, 0.3605, 0.6822], ["Ti", 0.7332, 0.4533, 0.7945], ["O", 0.2032, 0.3488, 0.6658], ["Er", 0.0396, 0.0299, 0.2728], ["Ti", 0.0061, 0.7655, 0.4075], ["O", 0.1366, 0.8405, 0.7586], ["O", 0.5128, 0.9036, 0.415], ["Ti", 0.2752, 0.1379, 0.5075], ["O", 0.9866, 0.3335, 0.5831], ["O", 0.07, 0.0757, 0.7563], ["O", 0.8574, 0.5313, 0.2656], ["Ti", 0.4643, 0.3936, 0.5766], ["Ti", 0.6587, 0.6736, 0.7298], ["Er", 0.164, 0.7984, 0.6725], ["Ti", 0.8373, 0.7018, 0.2786], ["Er", 0.3656, 0.6343, 0.6539], ["O", 0.4291, 0.1958, 0.5568], ["O", 0.2916, 0.6394, 0.4234], ["Ti", 0.4883, 0.8933, 0.7442], ["Ti", 0.0157, 0.7775, 0.5434], ["O", 0.4896, 0.9808, 0.541], ["Ti", 0.7721, 0.8726, 0.3781], ["O", 0.806, 0.8534, 0.725], ["O", 0.0274, 0.595, 0.4036], ["Er", 0.7309, 0.4234, 0.6392], ["O", 0.807, 0.304, 0.7871], ["N", 0.9165, 0.0847, 0.6579], ["O", 0.698, 0.1508, 0.4683], ["O", 0.9656, 0.1641, 0.4807], ["N", 0.9355, 0.4223, 0.4873], ["O", 0.29, 0.0821, 0.8332], ["O", 0.6973, 0.0271, 0.7399], ["O", 0.9959, 0.8061, 0.6172], ["O", 0.4954, 0.6887, 0.7298], ["O", 0.7134, 0.2968, 0.5555], ["O", 0.574, 0.7091, 0.3606], ["O", 0.739, 0.7971, 0.551], ["O", 0.9098, 0.555, 0.576], ["Ti", 0.8001, 0.4642, 0.5079], ["O", 0.7054, 0.5549, 0.3676], ["Ti", 0.1999, 0.2806, 0.7346], ["O", 0.6425, 0.3518, 0.7308], ["O", 0.4682, 0.3389, 0.359], ["O", 0.9738, 0.7225, 0.3346], ["O", 0.7994, 0.0503, 0.3781], ["Ti", 0.9779, 0.4254, 0.7558], ["O", 0.0915, 0.2432, 0.255], ["N", 0.4929, 0.0779, 0.7513], ["O", 0.1928, 0.7882, 0.8942], ["N", 0.4184, 0.5344, 0.5865], ["O", 0.1427, 0.7255, 0.5239], ["O", 0.3778, 0.8341, 0.6872], ["O", 0.7044, 0.6221, 0.667], ["O", 0.0899, 0.3392, 0.3999], ["Er", 0.3318, 0.8514, 0.4748], ["Ti", 0.8641, 0.217, 0.5219], ["Ti", 0.6891, 0.1967, 0.7262], ["N", 0.4597, 0.7431, 0.5077], ["O", 0.846, 0.5299, 0.8629], ["Ti", 0.0393, 0.1379, 0.4172], ["O", 0.3459, 0.2181, 0.7356], ["N", 0.0105, 0.2625, 0.7388], ["O", 0.5789, 0.3233, 0.8356], ["Ti", 0.9484, 0.5172, 0.3318], ["N", 0.8759, 0.6811, 0.4833], ["Ti", 0.4457, 0.1931, 0.7932], ["Ti", 0.5315, 0.5316, 0.3297], ["O", 0.1151, 0.1606, 0.3459], ["Ti", 0.4858, 0.7111, 0.4292], ["O", 0.6994, 0.8047, 0.4478], ["Ti", 0.1314, 0.9774, 0.7954], ["Ti", 0.0997, 0.4878, 0.4376], ["O", 0.1086, 0.5186, 0.816], ["O", 0.0704, 0.4672, 0.3107], ["Ti", 0.0663, 0.528, 0.5617], ["Ti", 0.1509, 0.3467, 0.3145], ["O", 0.1865, 0.5668, 0.7199], ["Ti", 0.6976, 0.6729, 0.4974], ["O", 0.1872, 0.8803, 0.4134], ["Ti", 0.8885, 0.0561, 0.7299], ["O", 0.6448, 0.5043, 0.5492], ["O", 0.2041, 0.1561, 0.4397], ["O", 0.8353, 0.8638, 0.3098], ["O", 0.578, 0.8187, 0.6244], ["O", 0.5445, 0.152, 0.3726], ["O", 0.1273, 0.9687, 0.5274], ["Ti", 0.4354, 0.163, 0.6776], ["Er", 0.819, 0.8436, 0.6326], ["O", 0.2883, 0.0156, 0.6529], ["O", 0.3139, 0.3233, 0.523], ["Er", 0.0529, 0.6828, 0.8344], ["Ti", 0.5975, 0.879, 0.5574], ["Ti", 0.643, 0.3712, 0.3852], ["Ti", 0.2814, 0.5906, 0.7813], ["O", 0.181, 0.5, 0.5097], ["N", 0.3073, 0.4283, 0.7832], ["O", 0.7606, 0.0561, 0.558], ["O", 0.1755, 0.6291, 0.6184], ["O", 0.9212, 0.562, 0.7591], ["O", 0.3805, 0.7827, 0.7991], ["O", 0.9499, 0.8188, 0.2311], ["Ti", 0.364, 0.5352, 0.5179], ["Ti", 0.5523, 0.158, 0.5189], ["O", 0.634, 0.5888, 0.2686], ["Ti", 0.0058, 0.28, 0.6569], ["O", 0.9533, 0.9211, 0.4063], ["O", 0.8012, 0.3617, 0.3588], ["O", 0.3396, 0.4597, 0.3136], ["O", 0.4958, 0.3398, 0.6429], ["O", 0.6758, 0.5846, 0.787], ["O", 0.9958, 0.8616, 0.8458], ["O", 0.6479, 0.3664, 0.459], ["O", 0.5957, 0.324, 0.2476], ["Er", 0.3212, 0.1143, 0.3755], ["O", 0.3935, 0.0879, 0.4661], ["H", 0.7719, 0.4442, 0.2548], ["H", 0.5541, 0.2556, 0.2191], ["H", 0.2315, 0.941, 0.2815], ["H", 0.5796, 0.4007, 0.2383], ["H", 0.7954, 0.4944, 0.8962], ["H", 0.4013, 0.4438, 0.7972], ["H", 0.0075, 0.8894, 0.8834], ["H", 0.2888, 0.8488, 0.9043]]}, "definitions": "The barrier for holes is the channel's valence edge less the insulator's, and that for electrons is the insulator's conduction edge less the channel's. By our own rule, the glass's valence edge passes over one filled level for every 20 anions, which in oxides usually puts it 0.2 to 0.7 eV under the highest, and with nitrogen can put it further. Its conduction edge passes over up to as many empty levels that are spread over fewer than ten atoms.", "run_times": ["r²SCAN and HSE06 on the channel in our DFT code, 2 runs (3 to 12 atoms): 8 to 30 s each on 16 vCPUs (AMD EPYC, Intel Xeon).", "melt, quench and vibrations of the glass with PET-MAD, 6 runs (104 atoms): 1,837 to 2,797 s each on 4 vCPUs (AMD EPYC).", "r²SCAN relaxation of the glass in our DFT code, 6 runs (104 atoms): 182 to 659 s each on 16 vCPUs (AMD EPYC).", "levels of the glass in our DFT code, once with HSE06 and twice with dielectric-dependent PBE0, 6 runs (104 atoms): 311 to 528 s each on 16 vCPUs (AMD EPYC, Intel Xeon).", "melt and quench of the film with PET-MAD, 16 runs (127 atoms): 792 to 2,170 s each on 4 vCPUs (AMD EPYC, Intel Xeon).", "relaxation of the sheet on the film with PET-MAD and D3, 16 runs (163 atoms): 271 to 661 s each on 4 vCPUs (AMD EPYC, Intel Xeon).", "r²SCAN+rVV10 relaxation of the stack in our DFT code, 16 runs (163 atoms): 82 to 175 s each on 16 vCPUs (AMD EPYC)."]}